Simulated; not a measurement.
{"formula": "MnTi4S8", "space_group": "C2/m", "property": "plasma frequency and Fermi velocity", "method": {"name": "r²SCAN", "program": "The DFT code and BoltzTraP2 26.3.1", "known_error": "In our tests on 28 metals, its plasma frequencies missed the measured ones by 13% in the median and were mostly too high, most of all in the magnets Fe and FeSn, at 1.7 and 2.6 times the measured."}, "notes": ["BoltzTraP2 interpolated the bands from 326 irreducible k-points. The sums over the Fermi surface are at 300 K, without spin–orbit coupling. The plasma frequency is Drude's, unscreened. All electrons are taken to have one mean free path λ, which isn't calculated. Correlations that make electrons heavier are left out.", "These are the figures of the magnetic order that is given, and can change much with that order.", "The remaining notes are on the crystal's structure and ground state.", "Without a U, r²SCAN can turn an insulating sulfide or selenide with moments into a metal, as r²SCAN did GaV₄S₈ in our tests, though most such metals had no gap in HSE06 either.", "r²SCAN can give a metal moments that are too large, or that the real one lacks, and can choose the wrong order."], "caution": "The crystal's structure or ground state is in some doubt; see the notes after the results.", "structure": {"cell": {"a": 12.739, "b": 6.861, "c": 11.896, "beta": 108.04}, "sites": [["Mn", "2a", 0, 0, 0], ["Mn", "2d", 0, 0.5, 0.5], ["Ti", "4e", 0.25, 0.25, 0], ["Ti", "4f", 0.25, 0.25, 0.5], ["Ti", "4i", 0.2494, 0, 0.741], ["Ti", "4i", 0.2504, 0, 0.2495], ["S", "4i", 0.1326, 0, 0.8776], ["S", "4i", 0.1352, 0, 0.378], ["S", "4i", 0.3655, 0, 0.1214], ["S", "4i", 0.371, 0, 0.6234], ["S", "8j", 0.1299, 0.2497, 0.6271], ["S", "8j", 0.132, 0.2498, 0.128]], "relaxed_in": "r²SCAN", "starting_structure": "a calculated one from the Alexandria database"}, "values": {"plasma_frequency_eV": 1.76, "rms_fermi_velocity_1e5_m_per_s": 2.81, "resistivity_times_mean_free_path_1e-16_ohm_m2": 48.2, "lowest_plasma_frequency_eV": 0.93, "highest_plasma_frequency_eV": 2.61, "resistivity_times_mean_free_path_along_best_axis_1e-16_ohm_m2": 23.8, "resistivity_times_mean_free_path_along_worst_axis_1e-16_ohm_m2": 135, "spin_polarisation_of_current_percent": -7}, "ground_state": {"method": "r²SCAN", "program": "dft", "energy_above_hull_meV_per_atom": 27, "magnetic_order": "ferrimagnetic", "kind_of_order_is_decided_in_this_method": false}, "notes_on_the_results": {"notes": ["The plasma frequency is 2.61 eV along b, 1.26 at 7° from c and 0.93 at 7° from the normal to the bc plane, with a root mean square of 1.76.", "The resistivity times λ is 23.8 × 10⁻¹⁶ Ω m² along b, 78.4 at 7° from c and 135 at 7° from the normal to the bc plane, with a harmonic mean of 48.2.", "The mean plasma frequency is 1.19 eV for the majority spin and 1.29 eV for the minority spin, which add in squares. In these sums the two spins have 0.10 and 0.19 states per eV and atom, with root-mean-square velocities of 3.25 and 2.55 × 10⁵ m/s. With one relaxation time, the current's spin polarisation is 7%, in favour of the minority spin.", "The remaining notes are on the crystal's structure and ground state.", "The crystal's relaxation began in space group R-3m with 13 atoms in the primitive cell, and didn't keep that symmetry.", "The crystal lies 27 meV per atom above another structure of this formula, one built by analogy with a form of FeTi₄S₈, in space group C2/m too but with its atoms arranged differently.", "The magnetic order is undecided, since the runs disagree on how the lowest states rank.", "Against the structure on which the magnetic orders were first compared, the lowest one's relaxation shifts atoms by up to 0.11 Å."]}, "run_times": {"this_property": ["r²SCAN single point with band energies, 5 runs (26 atoms, 256 k-points, spin-polarised): from 42 s (bands at 57 k-points) to 3.7 min (bands at 320 k-points) on 16 vCPUs (AMD EPYC), summing to 10 min.", "BoltzTraP2, band interpolation and Boltzmann transport, 3 runs (26 atoms, 16 bands): from 3 s (57 irreducible k-points) to 6 s (326 irreducible k-points) on 4 vCPUs (AMD EPYC), summing to 13 s.", "Together these used 2.8 vCPU-hours."]}}